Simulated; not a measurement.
{"formula": "FeP4", "space_group": "P2_1/c", "property": "Seebeck coefficient against doping and temperature", "of": {"carriers": "electrons"}, "method": {"name": "Boltzmann equation at a constant relaxation time, on HSE06's bands with spin–orbit coupling, as our own script fitted them to its levels and r²SCAN's", "program": "The DFT code and BoltzTraP2 26.3.1", "known_error": "In our only tests with gaps over 1 eV in r²SCAN, on three oxides and TiCoSb, whose gaps reach 2.2 eV, it fell short of all 14 measured coefficients, typically by a third."}, "notes": ["BoltzTraP2 interpolated the bands from 247 k-points that symmetry leaves distinct, and misses further points near the edges by about 8 meV.", "Each mass is that of one parabolic band with as many electrons and the same conductivity or Seebeck coefficient.", "The values without an axis are for grains of all orientations side by side. In so low a symmetry the axes are the conductivity's principal ones, which are found anew at each doping and temperature.", "While one sign of carrier conducts, the coefficient depends on how the relaxation time changes with energy, and not on its length. The second set of values has scattering in proportion to the density of states, which in doped crystals missed measurements by more, nearly always falling short, and sometimes had the wrong sign.", "Doping only moves the Fermi level in the static crystal's bands, which is crude at 10²¹ per cm³. Phonon drag and polarons are left out, and whether the crystal can be so doped or so heated isn't calculated.", "The remaining notes are on the crystal's structure and ground state.", "A real form can lie above another if it is made at high pressure or temperature. DFT can also misrank two forms, as r²SCAN puts rutile above anatase, and hcp Co above bcc.", "r²SCAN puts the magnetic metals Cr, Fe and Co too low in energy beside many of their compounds, so one that has been made can seem unstable, most of all where that element is among its competing phases.", "The gap in r²SCAN is typically 20 to 30% too narrow, by our tests."], "caution": "Some of these results are doubtful; see the notes after them.", "values": {"seebeck_coefficient_microvolt_per_K": null}, "structure": {"cell": {"a": 4.615, "b": 13.641, "c": 6.997, "beta": 101.57}, "sites": [["Fe", "2a", 0, 0, 0], ["Fe", "4e", 0.1426, 0.1695, 0.3812], ["P", "4e", 0.0725, 0.7249, 0.8644], ["P", "4e", 0.1961, 0.5535, 0.2506], ["P", "4e", 0.2636, 0.6129, 0.6953], ["P", "4e", 0.3455, 0.1072, 0.1465], ["P", "4e", 0.3686, 0.056, 0.5706], ["P", "4e", 0.4927, 0.2195, 0.9686]], "relaxed_in": "r²SCAN", "starting_structure": "a calculated one from the Materials Project"}, "ground_state": {"method": "r²SCAN", "program": "dft", "energy_above_hull_meV_per_atom": 6, "magnetic_order": "none"}, "notes_on_the_results": {"notes": ["The fit to HSE06's levels misses by more than our check allows. So the figures are only a guide, and aren't counted as this crystal's values.", "The bands are r²SCAN's, corrected by a fit to HSE06's own levels at 60 k-points. Near the edges the fit misses a point that is left out of it by about 36 meV, on average.", "The bands have a gap of 2.04 eV, against a gap of 1.23 eV in r²SCAN with spin–orbit coupling.", "Within 0.3 eV of their bottom, the conduction bands have minima at a point near k = (0.19, 0, −0.28) (2 valleys), at the zone-boundary point k = (0, 0.5, 0) (one valley, shared by 2 bands, 0.01 eV higher), at the zone-boundary point k = (0, 0.5, 0.5) (one valley, 0.10 eV higher), at the zone-boundary point k = (0.5, 0, 0) (one valley, 0.11 eV higher) and further off at other points. Here k is in the reciprocal axes of the conventional cell. Near the valence band's top the fit misses one of HSE06's own levels by 135 meV. Near the conduction band's bottom the fit misses one of HSE06's own levels by 106 meV, so a valley there may be only the fit's, and the electrons' masses and coefficients may be well off. Valleys with a barrier of under 15 meV between them count as one.", "The highest power factor is sought among the dopings of 10¹⁷ to 10²¹ per cm³ that give the coefficient the carriers' own sign, and leave the Fermi level within 0.5 eV of the gap. At 900 K it is still rising at one of those limits.", "The remaining notes are on the crystal's structure and ground state.", "The crystal lies 6 meV per atom above another structure of this formula, a measured one (COD 1539808) in space group C2/c."]}, "run_times": {"this_property": ["r²SCAN+SOC single point with band energies, 8 runs (30 atoms, 20 k-points): from 31 s (bands at 6 k-points) to 2.8 min (bands at 55 k-points) on 16 vCPUs (Intel Xeon), summing to 11 min.", "Gaussian-process model of a hybrid's correction to the bands, 5 runs: 1 to 4 s each on 4 vCPUs (AMD EPYC), summing to 13 s.", "HSE06+SOC single point with band energies, 8 runs (30 atoms, 10 k-points, light settings): from 2.3 min (bands at 6 k-points) to 5.0 min (bands at 9 k-points) on 32 vCPUs (Intel Xeon), summing to 28 min.", "BoltzTraP2, band interpolation and Boltzmann transport (30 atoms, 25 bands, 247 irreducible k-points): 7 s on 4 vCPUs (AMD EPYC).", "BoltzTraP2, band interpolation and search for valleys (30 atoms, 25 bands, 247 irreducible k-points): 4 s on 4 vCPUs (AMD EPYC).", "Together these used 18 vCPU-hours."]}}